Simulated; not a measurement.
{"formula": "Cs2TeO3", "space_group": "P321", "property": "Seebeck coefficient against doping and temperature", "of": {"carriers": "electrons"}, "method": {"name": "Boltzmann equation at a constant relaxation time, on r²SCAN's bands with spin–orbit coupling and without rVV10", "program": "The DFT code and BoltzTraP2 26.3.1", "known_error": "In our only tests with gaps over 1 eV in r²SCAN, on three oxides and TiCoSb, whose gaps reach 2.2 eV, it fell short of all 14 measured coefficients, typically by a third."}, "notes": ["BoltzTraP2 interpolated the bands from 103 k-points that symmetry leaves distinct, and misses further points near the edges by about 1 meV.", "Each mass is that of one parabolic band with as many electrons and the same conductivity or Seebeck coefficient.", "The values without an axis are for grains of all orientations side by side.", "While one sign of carrier conducts, the coefficient depends on how the relaxation time changes with energy, and not on its length. The second set of values has scattering in proportion to the density of states, which in doped crystals missed measurements by more, nearly always falling short, and sometimes had the wrong sign.", "The highest power factor is sought among the dopings of 10¹⁷ to 10²¹ per cm³ that give the coefficient the carriers' own sign, and leave the Fermi level within 0.5 eV of the gap.", "Doping only moves the Fermi level in the static crystal's bands, which is crude at 10²¹ per cm³. Phonon drag and polarons are left out, and whether the crystal can be so doped or so heated isn't calculated.", "The remaining notes are on the crystal's structure and ground state.", "The gap in r²SCAN+rVV10 is typically 20 to 30% too narrow, by our tests."], "values": {"net_doping_per_cm3": [1e+18, 1e+19, 1e+20, 1e+21], "seebeck_coefficient_microvolt_per_K": {"300 K": [-614, -417, -229, -89], "600 K": [-713, -515, -319, -135], "900 K": [-756, -557, -359, -166]}, "seebeck_coefficient_with_scattering_by_density_of_states_microvolt_per_K": {"300 K": [-538, -340, -152, -25], "600 K": [-642, -444, -250, -83], "900 K": [-709, -511, -315, -138]}, "seebeck_coefficient_by_axis_microvolt_per_K": {"a": {"300 K": [-619, -422, -233, -90], "600 K": [-714, -516, -320, -134], "900 K": [-755, -557, -359, -164]}, "c": {"300 K": [-568, -371, -178, -70], "600 K": [-694, -496, -303, -154], "900 K": [-764, -566, -370, -190]}}, "conductivity_over_relaxation_time_1e18_per_ohm_m_s": {"300 K": [0.018, 0.17, 1.6, 12], "600 K": [0.012, 0.12, 1.1, 9.0], "900 K": [0.0085, 0.085, 0.84, 7.2]}, "conductivity_over_relaxation_time_by_axis_1e18_per_ohm_m_s": {"a": {"300 K": [0.024, 0.24, 2.3, 17], "600 K": [0.016, 0.16, 1.6, 13], "900 K": [0.012, 0.12, 1.2, 10]}, "c": {"300 K": [0.0048, 0.047, 0.41, 1.4], "600 K": [0.0023, 0.023, 0.22, 1.5], "900 K": [0.0017, 0.017, 0.16, 1.4]}}, "fermi_level_above_the_conduction_band_bottom_eV": {"300 K": [-0.12, -0.06, 0.0, 0.1], "600 K": [-0.31, -0.19, -0.07, 0.07], "900 K": [-0.53, -0.35, -0.17, 0.03]}, "conductivity_mass_in_electron_masses": {"300 K": [1.6, 1.6, 1.7, 2.4], "600 K": [2.4, 2.4, 2.5, 3.1], "900 K": [3.3, 3.3, 3.4, 3.9]}, "seebeck_mass_in_electron_masses": {"300 K": [2.6, 2.6, 2.6, 3.1], "600 K": [2.7, 2.7, 2.7, 2.6], "900 K": [2.5, 2.5, 2.5, 2.4]}, "highest_power_factor_over_relaxation_time_1e10_W_per_m_K2_s": {"300 K": 10, "600 K": 18, "900 K": 20}, "doping_at_that_power_factor_per_cm3": {"300 K": 4e+20, "600 K": 6e+20, "900 K": 7e+20}, "seebeck_coefficient_at_that_power_factor_microvolt_per_K": {"300 K": -136, "600 K": -179, "900 K": -191}, "gap_of_these_bands_eV": 3.87}, "structure": {"cell": {"a": 6.721, "c": 7.867}, "sites": [["Cs", "1a", 0, 0, 0], ["Cs", "1b", 0, 0, 0.5], ["Cs", "2d", "1/3", "2/3", 0.1342], ["Te", "2d", "1/3", "2/3", 0.6573], ["O", "6g", 0.14, 0.3898, 0.7653]], "relaxed_in": "r²SCAN+rVV10", "starting_structure": "a calculated one from the Materials Project"}, "ground_state": {"method": "r²SCAN+rVV10", "program": "dft", "energy_above_hull_meV_per_atom": 0, "magnetic_order": "none"}, "notes_on_the_results": {"notes": ["The bands have a gap of 3.87 eV, against a gap of 3.88 eV without spin–orbit coupling.", "Within 0.3 eV of their bottom, the conduction bands have minima at K (2 valleys), at a point near k = (0, 0, 0.31) (2 valleys, in one spin–orbit branch, 0.14 eV higher), at A (one valley, in one spin–orbit branch, 0.16 eV higher), at Γ (one valley, in one spin–orbit branch, 0.18 eV higher) and further off at other points. Here k is in the reciprocal axes of the conventional cell. Valleys with a barrier of under 15 meV between them count as one. Where the coupling parts the spins, a valley that is named for a point may lie beside it."]}, "run_times": {"this_property": ["r²SCAN single point, 2 runs (12 atoms): 9 s (36 k-points) and 19 s (144 k-points) on 4 vCPUs (AMD EPYC).", "r²SCAN single point with band energies, 4 runs (12 atoms, 36 k-points): from 11 s (bands at 15 k-points) to 20 s (bands at 40 k-points) on 4 vCPUs (AMD EPYC), summing to 64 s.", "r²SCAN+SOC single point with band energies, 2 runs (12 atoms, 36 k-points): 17 s (bands at 24 k-points) and 49 s (bands at 119 k-points) on 16 vCPUs (AMD EPYC).", "BoltzTraP2, band interpolation and Boltzmann transport (12 atoms, 24 bands, 103 irreducible k-points): 5 s on 4 vCPUs (Intel Xeon).", "BoltzTraP2, band interpolation and search for valleys (12 atoms, 24 bands, 103 irreducible k-points): 2 s on 4 vCPUs (Intel Xeon).", "Together these used 24 vCPU-minutes."]}}